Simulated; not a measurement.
{"formula": "Zr3Te", "space_group": "I-4", "property": "surface energy and work function", "of": {"face": "(1 0 1)", "terminations": ["Te, with Zr at 0.11 Å beneath it as cut", "Te, with Zr at 0.19 Å beneath it as cut"]}, "method": {"name": "r²SCAN on a slab", "program": "dft", "known_error": "In our r²SCAN tests, work functions were 0.2 eV too low on average and up to 0.7 (37 faces of 16 crystals), and five elements' mean surface energies within 21% of measurement; compounds' are untested."}, "notes": ["The surface stress is rough: in our test on one face of a metal, it went from 0.8 to 1.9 N/m with the mesh and the thickness.", "The cut breaks 19.3 Zr–Te (2.90 to 3.05 Å) and 17.9 Zr–Zr (3.25 to 3.58 Å) bonds per nm², for the two new faces together.", "The slab's two sides differ, so its energy and stress are their means, and any pair of numbers is in the order of the terminations.", "The slab is bare and stoichiometric. A learned potential (PET-OMat) chose its cut and starting positions, from which r²SCAN relaxed it, with its middle held. A reconstruction may have been missed, and no other thickness was tried.", "The values leave out spin–orbit coupling."], "values": {"mean_surface_energy_J_per_m2": 1.27, "work_function_eV": [3.58, 3.51], "mean_tensile_surface_stress_averaged_over_directions_N_per_m": 1.9, "outer_atoms_move_out_from_slab_middle_A": [{"Te": 0.05}, {"Te": 0.07}]}, "structure": {"cell": {"a": 11.392, "c": 5.664}, "sites": [["Zr", "8g", 0.0195, 0.1414, 0.2276], ["Zr", "8g", 0.0823, 0.6032, 0.0386], ["Zr", "8g", 0.1856, 0.7171, 0.4871], ["Te", "8g", 0.0329, 0.2113, 0.7264]], "relaxed_in": "r²SCAN", "starting_structure": "a calculated one from the Materials Project", "slab": {"atoms": 48, "thickness_A": 15.2, "surface_cell": {"a": 8.54, "b": 8.54, "gamma": 83.7}}}, "ground_state": {"method": "r²SCAN", "program": "dft", "energy_above_hull_meV_per_atom": 0, "magnetic_order": "none"}, "notes_on_the_results": {"notes": ["Another cut of this face gives 1.28 J/m², as the mean of its two sides."]}, "run_times": {"this_property": ["The learned potential PET-OMat, first guess at the structure, which DFT may not use (16 atoms): 11 s on 4 vCPUs (Intel Xeon).", "The learned potential PET-OMat, screening and relaxations of candidate slabs, 3 runs (at most 112 atoms): from 80 s (1 face) to 3.4 min (15 faces) on 16 vCPUs (AMD EPYC), summing to 6.4 min.", "r²SCAN relaxation in a fixed cell, 4 runs (cell with vacuum): from 4.8 min (32 atoms, 28 k-points, 6 steps) to 16 min (48 atoms, 25 k-points, 7 steps) on 16 vCPUs (AMD EPYC), summing to 47 min.", "r²SCAN single point, 7 runs: from 64 s (32 atoms, 50 k-points, cell with vacuum) to 4.0 min (48 atoms, 49 k-points, cell with vacuum) on 16 vCPUs (AMD EPYC), summing to 21 min.", "Together these used 20 vCPU-hours.", "These runs were for 4 cuts of its faces together."]}}